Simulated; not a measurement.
{"formula": "Ti2CrB6", "space_group": "P6/mmm", "property": "magnetic ground state among collinear orders", "method": {"name": "r²SCAN", "program": "dft", "known_error": "On metals of V to Ni other than oxides and halides in our tests, it told rightly whether a magnet has a net moment or is an antiferromagnet in 82 of 96, made strong magnets' net moments 14% too large on average, and gave moments to 13 of 22 that have no magnetic order. Its competing phases and elements may have used any of our builds. Put on one zero, their energies agreed within 0.13 meV per atom in nine of ten, but about one magnetic run in fifty ended in another state."}, "notes": ["The moments are spins alone, and a site's is that within a sphere whose radius is about 0.4 of its atom's shortest bond.", "The polarisation is averaged over about 0.1 eV.", "Moments that are too large can reverse the polarisation's sign, as they do in iron.", "r²SCAN puts the magnetic metals Cr, Fe and Co too low in energy beside many of their compounds, so one that has been made can seem unstable, most of all where that element is among its competing phases.", "In our tests r²SCAN made most magnetic metals' net moments too large, a few by over half. A weak moment can be several times too large, and even a large one may not be real."], "caution": "Some of these results are doubtful; see the notes after them.", "structure": {"cell": {"a": 5.202, "c": 3.181}, "sites": [["Ti", "2c", "1/3", "2/3", 0], ["Cr", "1a", 0, 0, 0], ["B", "6k", 0.3316, 0, 0.5]], "relaxed_in": "r²SCAN", "starting_structure": "a calculated one from the Alexandria database"}, "values": {"magnetic_order": "ferromagnetic", "kind_of_order_is_decided_in_this_method": true, "net_moment_μB_per_formula_unit": 2.02, "magnetisation_T": 0.32, "site_moments_μB": {"Cr": 2.0}, "spin_polarisation_at_fermi_level_percent": 33, "list_of_orders": [{"order": "parallel spins", "energy_meV_per_magnetic_atom": 0}, {"order": "spins opposed in none of the Cr–Cr pairs at 3.18 Å and 1/3 at 5.20 Å", "energy_meV_per_magnetic_atom": 37}, {"order": "spins opposed in none of the Cr–Cr pairs at 3.18 Å and 2/3 at 5.20 Å", "energy_meV_per_magnetic_atom": 91}, {"order": "spins opposed in half of the Cr–Cr pairs at 3.18 Å and 2/3 at 5.20 Å", "energy_meV_per_magnetic_atom": 113}, {"order": "spins opposed in all of the Cr–Cr pairs at 3.18 Å and 2/3 at 5.20 Å", "energy_meV_per_magnetic_atom": 130}]}, "ground_state": {"method": "r²SCAN", "program": "dft", "energy_above_hull_meV_per_atom": 12}, "notes_on_the_results": {"notes": ["By their coarse meshes of k-points, the list's energies can be several meV off.", "This is the lowest state found from 12 collinear starts. The list's distances and energies, per Cr, are from rougher runs with fewer k-points, on the structure relaxed from parallel spins. With the two compared states relaxed and with the full k-points, the best other state of short period (spins opposed in none of the pairs at 3.18 Å and 2/3 at 5.20 Å) lies 89 meV per Cr higher. An order that turns over less often, as with two layers up and two down, or unevenly, as with one spin in four, lies closer to parallel spins, at +38 meV per Cr with the full k-points, but isn't counted as the best other state. The list leaves out further states, from +177 up."]}}